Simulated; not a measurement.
{"formula": "HfPd2Zn", "space_group": "Pmmn", "property": "optical response and colour of a metal", "method": {"name": "r²SCAN", "program": "dft", "known_error": "In our tests on 21 metals, its reflectance near 633 nm missed the measured one by 4 percentage points in the median, but by 19 to 28 in copper, TiN and AuAl₂, and in an earlier test by 38 in VN."}, "notes": ["The spectrum is that of independent particles, without local fields or spin–orbit coupling. The free electrons' damping isn't calculated, but taken as 0.1 eV. The transitions between bands are smeared by 0.1 eV, and their lifetimes, which would smooth peaks and dips, are left out.", "A reflectance is a flat surface's at normal incidence, and the colour is that of its mirror reflection in daylight. They and ε are means over polarisations. The film is free-standing and has that mean ε, and the sunlight is AM1.5G. The sphere is far smaller than the wavelength, and a value for a range is a mean over photon energy.", "The lowest plasmon is taken as the first energy at which ε₁ rises through zero with an ε₂ under 2, or under 5 if that zero is sharp. The strongest peak of energy loss can lie far higher. Over 8 eV ε₁ often grazes zero, so the plasmon can be many eV wide, and another zero could have counted. Its energy hasn't been tested against measurement."], "caution": "The crystal's structure or ground state is in some doubt; see the notes after the results.", "values": {"unscreened_plasma_energy_of_free_electrons_eV": 4.47, "least_unscreened_plasma_energy_over_polarisations_eV": 4.17, "polarisation_of_plasmon_and_onset": "along a", "lowest_plasmon_eV": 11.72, "interband_onset_eV": null, "reflectance_percent": {"450 nm": 49, "550 nm": 49, "633 nm": 50, "650 nm": 50}, "permittivity_at_633_nm": {"ε1": 4.8, "ε2": 18}, "interband_ε2": {"0.5 eV": 38, "0.75 eV": 29, "1 eV": 28, "1.25 eV": 20, "1.5 eV": 17, "2 eV": 18, "3 eV": 13, "5 eV": 11}, "colour_CIELAB": {"L*": 75, "a*": 1, "b*": 1, "C*": 1}, "sunlight_absorbed_by_an_opaque_piece_percent": 45, "daylight_through_a_10_nm_film_percent": 25, "width_of_hyperbolic_range_eV": 0.0, "absorption_of_a_small_sphere_in_water_um2_per_um3": {"400 to 700 nm": 15, "700 to 1350 nm": 6.5}, "mean_interband_ε2_from_800_to_2500_nm": 26}, "structure": {"origin_choice": 2, "cell": {"a": 4.665, "b": 5.696, "c": 4.759}, "sites": [["Hf", "2a", 0.25, 0.25, 0.1708], ["Pd", "4e", 0.25, 0.5016, 0.6823], ["Zn", "2b", 0.25, 0.75, 0.2002]], "relaxed_in": "r²SCAN", "starting_structure": "a calculated one from the Open Quantum Materials Database"}, "ground_state": {"method": "r²SCAN", "program": "dft", "energy_above_hull_meV_per_atom": 0, "magnetic_order": "none"}, "notes_on_the_results": {"notes": ["The free electrons' plasma energy is 4.47 eV (4.6 along a, 4.2 along b and 4.6 along c). The plasmon is given for light polarised along a, where the crystal conducts best. That polarisation's ε₁ first rises through zero at 1.46 eV, but with an ε₂ of 17 that is too damped to count as a plasmon. The lowest zero that is sharp, or has little loss, is the plasmon at 11.72 eV.", "For light polarised along a, the ε₂ of the transitions between bands is already over 1 at 0.3 eV, the lowest energy that is looked at, so no onset is given. A clear window, in which it stays under 1 just above the plasmon, is looked for only where the plasmon lies under 5 eV.", "At 633 nm, by axis, ε is 1.7 + 15i along a, −2.1 + 15i along b and 15 + 24i along c. Depending on the polarisation, it reflects 47% along a, 52% along b and 52% along c, a contrast of 5 points.", "The absorption of a small sphere of it in water has no strong, clear peak between 0.5 and 5 eV, but rises to 45 μm² per μm³ by 5 eV. The sphere's plasmon needs ε₁ near −3.5 and a small ε₂.", "From 2.67 eV to 4.36 eV, ε₁ is negative for one polarisation and positive for another, and that is the widest of several such stretches. But to count as hyperbolic it has to be larger in size than ε₂ in both, and no such range is 0.05 eV wide. Within that stretch it comes nearest at 2.84 eV, where ε is 3.9 + 14i along a, 0.15 + 13i along b and −3.1 + 19i along c.", "The remaining notes are on the crystal's structure and ground state.", "Learned potentials relaxed some other structures of this formula and put them higher, and DFT didn't calculate them, so one may still be lower."]}, "run_times": {"this_property": ["r²SCAN single point with independent-particle optics (8 atoms, 490 k-points, 245-point k-mesh for the optics, 145 bands, k·p interpolation between the k-points): 90 s on 4 vCPUs (Intel Xeon)."]}}